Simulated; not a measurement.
{"formula": "TlCl", "space_group": "Pm-3m", "property": "the elastic constants, and the bulk, shear and Young's moduli", "method": {"name": "small strains, starting from the crystal as relaxed in vdW-DF2", "program": "VASP 6.6.1", "run_in": "vdW-DF2", "as_run": ["VASP strained the relaxed crystal, in vdW-DF2."], "in_general": "The cell is strained slightly along each independent direction, its atoms are relaxed, and the elastic constants are read from the stresses, in the ground state's own method and magnetic order. The moduli are Hill's means for a dense polycrystal at 0 K. They say how a perfect crystal gives at first, and nothing of when it yields or breaks. Our DFT code, VASP or ABINIT gives the forces and stresses, and our own scripts fit the constants to them. Outside our DFT code they also relax the atoms, and they correct VASP's stress for its cutoff."}, "notes": ["VASP strained the relaxed crystal, in vdW-DF2."], "structure": {"cell": {"a": 3.981}, "sites": [["Tl", "1a", 0, 0, 0], ["Cl", "1b", 0.5, 0.5, 0.5]], "relaxed_in": "vdW-DF2", "starting_structure": "a measured one from the Crystallography Open Database"}, "values": {"bulk_modulus_in_GPa": 23, "shear_modulus_in_GPa": 8, "Young's_modulus_in_GPa": 22}, "notes_on_the_results": {"notes": ["Elastic constants in GPa (atoms relaxed under strains of about 1%): C₁₁ = 41.5, C₁₂ = 14.5, C₄₄ = 5.8.", "A polycrystal, by Hill's mean: bulk modulus 23.5 GPa, shear modulus 8.2 GPa, Young's modulus 22.0 GPa, Poisson's ratio 0.34."]}, "run_times": {"this_calculation": ["The learned potential PET-OMat, finite-difference Hessian to precondition DFT's relaxation, 2 runs (2 atoms): 1 s each on 4 vCPUs (AMD EPYC).", "VASP, vdW-DF2 relaxation in a fixed cell for the elastic constants, 2 runs (2 atoms, 250 k-points, 1 step): 17 to 23 s each on 16 vCPUs.", "Together these used 11 vCPU-minutes."]}}